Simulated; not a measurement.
{"formula": "Ge2Sb2Te5", "space_group": "Cm", "property": "Seebeck coefficient against doping and temperature", "of": {"carriers": "holes"}, "method": {"name": "Boltzmann equation at a constant relaxation time, on HSE06's bands with spin–orbit coupling, as our own script fitted them to its levels and r²SCAN's", "program": "The DFT code and BoltzTraP2 26.3.1", "known_error": "In our tests on five undoped semimetals at 300 K, it had the wrong sign in two, and missed the measured coefficients by 8 to 79 μV/K, while it gave another, Fe₂VAl, a false gap of about 1 eV. In later tests with the DFT code on ScAs and WSi₂, whose bands overlap by over 1 eV, it had the right signs, and missed their small coefficients by up to 7 μV/K. Our only test on a doped crystal whose bands overlap by over 0.1 eV in r²SCAN was Cu₃SbSe₄, which is really a semiconductor, and there it missed measured coefficients by up to 370 μV/K."}, "notes": ["BoltzTraP2 interpolated the bands from 785 k-points that symmetry leaves distinct, and misses further points near the edges by about 11 meV.", "Each mass is that of one parabolic band with as many holes and the same conductivity or Seebeck coefficient. Those are of the holes alone, and count the undoped crystal's own among them.", "The values without an axis are for grains of all orientations side by side. In so low a symmetry the axes are the conductivity's principal ones, which are found anew at each doping and temperature.", "While one sign of carrier conducts, the coefficient depends on how the relaxation time changes with energy, and not on its length. The second set of values has scattering in proportion to the density of states, which in doped crystals missed measurements by more, nearly always falling short, and sometimes had the wrong sign. Among undoped semimetals it had the measured sign in CoSi, NbP, NbAs, TaAs and ScAs, but on r²SCAN's bands not in Fe₂VAl.", "Doping only moves the Fermi level in the static crystal's bands, which is crude at 10²¹ per cm³. Phonon drag and polarons are left out, and whether the crystal can be so doped or so heated isn't calculated."], "caution": "Some of these results are doubtful; see the notes after them.", "values": {"net_doping_per_cm3": [1e+18, 1e+19, 1e+20, 1e+21], "seebeck_coefficient_microvolt_per_K": {"300 K": [-23, -10, 65, 43], "600 K": [-35, -27, 52, 76], "900 K": [-40, -36, 13, 96]}, "seebeck_coefficient_with_scattering_by_density_of_states_microvolt_per_K": {"300 K": [-53, -52, -22, 5], "600 K": [-52, -54, -54, 0], "900 K": [-52, -53, -57, -19]}, "seebeck_coefficient_by_axis_microvolt_per_K": {"best conducting": {"300 K": [-65, -59, 90, 53], "600 K": [-90, -86, -16, 87], "900 K": [-96, -94, -57, 97]}, "second": {"300 K": [132, 128, 33, 28], "600 K": [164, 164, 144, 57], "900 K": [163, 164, 163, 85]}, "third": {"300 K": [22, 34, 100, 47], "600 K": [67, 76, 141, 85], "900 K": [99, 103, 140, 115]}}, "conductivity_over_relaxation_time_1e18_per_ohm_m_s": {"300 K": [11, 11, 14, 69], "600 K": [18, 17, 18, 65], "900 K": [27, 26, 26, 60]}, "conductivity_over_relaxation_time_by_axis_1e18_per_ohm_m_s": {"best conducting": {"300 K": [25, 23, 20, 97], "600 K": [40, 38, 31, 92], "900 K": [61, 60, 51, 88]}, "second": {"300 K": [6.1, 7.2, 19, 74], "600 K": [9.1, 9.7, 18, 69], "900 K": [13, 13, 18, 62]}, "third": {"300 K": [2.3, 2.3, 4.3, 37], "600 K": [3.9, 4.0, 5.6, 33], "900 K": [6.2, 6.3, 7.6, 30]}}, "undoped_seebeck_coefficient_microvolt_per_K": {"300 K": -24, "600 K": -36, "900 K": -41}, "undoped_seebeck_coefficient_with_scattering_by_density_of_states_microvolt_per_K": {"300 K": -53, "600 K": -52, "900 K": -52}, "undoped_seebeck_coefficient_by_axis_microvolt_per_K": {"best conducting": {"300 K": -66, "600 K": -91, "900 K": -97}, "second": {"300 K": 132, "600 K": 164, "900 K": 163}, "third": {"300 K": 20, "600 K": 66, "900 K": 98}}, "undoped_conductivity_over_relaxation_time_1e18_per_ohm_m_s": {"300 K": 11, "600 K": 18, "900 K": 27}, "undoped_conductivity_over_relaxation_time_by_axis_1e18_per_ohm_m_s": {"best conducting": {"300 K": 25, "600 K": 40, "900 K": 61}, "second": {"300 K": 6.0, "600 K": 9.0, "900 K": 13}, "third": {"300 K": 2.3, "600 K": 3.9, "900 K": 6.2}}, "undoped_carriers_of_each_sign_per_cm3": {"300 K": 2.2e+19, "600 K": 4.8e+19, "900 K": 9.6e+19}, "fermi_level_below_the_valence_band_top_eV": {"300 K": [0.04, 0.05, 0.12, 0.31], "600 K": [0.02, 0.03, 0.09, 0.29], "900 K": [0.01, 0.01, 0.05, 0.26]}, "conductivity_mass_in_electron_masses": {"300 K": [0.18, 0.18, 0.22, 0.41], "600 K": [0.25, 0.25, 0.27, 0.44], "900 K": [0.33, 0.33, 0.34, 0.48]}, "seebeck_mass_in_electron_masses": {"300 K": [0.58, 0.59, 0.77, 1.5], "600 K": [0.83, 0.84, 0.93, 1.3], "900 K": [1.0, 1.0, 1.1, 1.3]}, "highest_power_factor_over_relaxation_time_1e10_W_per_m_K2_s": {"300 K": 14, "600 K": 39, "900 K": 55}, "doping_at_that_power_factor_per_cm3": {"300 K": 8e+20, "600 K": 7e+20, "900 K": 1e+21}, "seebeck_coefficient_at_that_power_factor_microvolt_per_K": {"300 K": 49, "600 K": 87, "900 K": 96}, "with_a_coefficient_of_at_least_100_microvolt_per_K": {"highest_power_factor_over_relaxation_time_1e10_W_per_m_K2_s": {"600 K": 32, "900 K": 54}, "doping_at_that_power_factor_per_cm3": {"600 K": 4e+20, "900 K": 9e+20}, "seebeck_coefficient_at_that_power_factor_microvolt_per_K": {"600 K": 100, "900 K": 100}}, "overlap_of_these_bands_eV": 0.13}, "structure": {"cell": {"a": 13.703, "b": 6.035, "c": 9.691, "beta": 136.11}, "sites": [["Ge", "2a", 0, 0, 0], ["Ge", "2a", 0.208, 0, 0.8004], ["Sb", "2a", 0.3817, 0, 0.5731], ["Sb", "2a", 0.5973, 0, 0.4206], ["Te", "2a", 0.079, 0, 0.4054], ["Te", "2a", 0.2747, 0, 0.1896], ["Te", "2a", 0.4848, 0, 0.0058], ["Te", "2a", 0.6879, 0, 0.8102], ["Te", "2a", 0.891, 0, 0.6189]], "relaxed_in": "r²SCAN+rVV10", "starting_structure": "a calculated one from the Materials Project"}, "ground_state": {"method": "r²SCAN+rVV10", "program": "dft", "energy_above_hull_meV_per_atom": 58, "magnetic_order": "none"}, "notes_on_the_results": {"notes": ["The bands are r²SCAN's, corrected by a fit to HSE06's own levels at 38 k-points. Near the edges the fit misses a point that is left out of it by about 6 meV, on average.", "The bands have an overlap of 0.13 eV, against an overlap of 0.21 eV in r²SCAN with spin–orbit coupling. A narrow gap or an overlap can change much with the method, and these results with it. HSE06 was made self-consistent on a thin k-mesh, which can widen a narrow gap by about 0.05 eV.", "Within 0.3 eV of their top, the valence bands have maxima at a point near k = (0.69, 0.39, −0.14) (4 valleys, with one spin), at a point near k = (0.94, 0.39, −0.44) (2 valleys, with one spin), at a point near k = (0.76, 0.37, −0.21) (4 valleys, with one spin, 0.07 eV lower), at a point near k = (0.96, 0.4, −0.46) (2 valleys, with one spin, 0.07 eV lower) and further off at other points. Here k is in the reciprocal axes of the conventional cell. Valleys with a barrier of under 15 meV between them count as one. Where the coupling parts the spins, a valley that is named for a point may lie beside it.", "If the real crystal has a gap, even HSE06 may leave it too narrow or closed, since the structure was relaxed without one, which can move the bonds that set it.", "The undoped crystal's own electrons and holes change the coefficient by 10 μV/K or more up to 10²⁰ per cm³ at 300 K, up to 10²⁰ at 600 K and up to 10²¹ at 900 K, and the second set's often at heavier doping and lower temperature too. Those values, of which some even have their sign reversed, hang on the overlap, and on giving electrons and holes the same relaxation time.", "The undoped values hang on the overlap, and the coefficient above all on the assumption that electrons and holes have the same relaxation time.", "The highest power factor is sought among the dopings of 10¹⁷ to 10²¹ per cm³ that give the coefficient the carriers' own sign, and leave the Fermi level within 0.5 eV of the overlap. At 900 K it is still rising at one of those limits. At 300, 600 and 900 K its coefficient is under 100 μV/K in size, so the carriers' own conduction of heat would leave a poor thermoelectric.", "The remaining notes are on the crystal's structure and ground state.", "Another structure of this formula, one from the Materials Project in space group P-3m1, whose strongest bonds, judged by their lengths, form layers, lies 35 meV per atom below the crystal.", "The ground state's bands, in r²SCAN+rVV10, touch or overlap only slightly, and that functional can close a real gap."]}, "run_times": {"this_property": ["r²SCAN single point, 2 runs (9 atoms): 6 s (32 k-points) and 22 s (144 k-points) on 4 vCPUs (AMD EPYC).", "r²SCAN single point with band energies, 3 runs (9 atoms, 100 k-points): from 12 s (bands at 60 k-points) to 16 s (bands at 112 k-points) on 16 vCPUs (AMD EPYC), summing to 42 s.", "r²SCAN single point with band energies (9 atoms, 100 k-points, bands at 14 k-points): 21 s on 4 vCPUs (AMD EPYC).", "r²SCAN+SOC single point with band energies, 13 runs (9 atoms, 72 k-points): from 21 s (bands at 8 k-points) to 66 s (bands at 107 k-points) on 16 vCPUs (AMD EPYC), summing to 11 min.", "Gaussian-process model of a hybrid's correction to the bands, 3 runs: 5 to 10 s each on 4 vCPUs (AMD EPYC), summing to 20 s.", "HSE06+SOC single point with band energies, 2 runs (9 atoms, 18 k-points, light settings): 4.1 min (bands at 12 k-points) and 7.1 min (bands at 18 k-points) on 16 vCPUs (AMD EPYC).", "BoltzTraP2, band interpolation and Boltzmann transport (9 atoms, 18 bands, 785 irreducible k-points): 47 s on 4 vCPUs (AMD EPYC).", "BoltzTraP2, band interpolation and search for valleys (9 atoms, 18 bands, 785 irreducible k-points): 33 s on 4 vCPUs (AMD EPYC).", "Together these used 6.2 vCPU-hours."]}}